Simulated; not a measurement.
{"formula": "Y2PdGa6", "space_group": "P-3m1", "property": "orbital make-up of the electronic states", "method": {"name": "r²SCAN, with Löwdin's projections of the states", "program": "our DFT code", "known_error": "In our tests on 61 crystals, our DFT code and VASP agreed within 0.05 eV on a centre and 1 point on a share nine times in ten, but another choice of orbitals often changes a share by 10 to 60% of itself, and typically moves a centre by 0.1 eV, or by 0.3 for an early metal's d and 0.7 for a metal's p."}, "notes": ["Our DFT code projects the states on free atoms' orbitals, made orthogonal by Löwdin's method, and our own script averages over energy, so counts and shares are approximate.", "A shell's centre is the mean energy of the middle 80% of its filled states, over all its element's atoms, and its marks are the means around their 10% and 90% points. Its count includes its share of the bonds, so a formally empty shell has one too.", "Energies are from the Fermi level, and states are counted down to −12 eV, or −17 for Y 4d, Ga 4s and Ga 4p. A shell may have gaps between its marks, so its centre is a mean and needn't be a level. Weight in a distant band can pull a mark far out, and the centre too.", "Densities of states are of both spins, and are converged to about 5%, except beside narrow peaks and in dips. Those at the Fermi level are averaged over about 0.1 eV, so beside a steep edge they take in its tail.", "The rest of the states lies in shells that aren't named, such as most elements' outer s, or in no orbital, as between the atoms. Most metals' empty p shells aren't projected on, so their neighbours' counts and shares take in part of that weight.", "The d shell of Y is wide enough to take in part of the neighbours' states, so its weight in the filled states and at the Fermi level can be too high."], "structure": {"cell": {"a": 5.804, "c": 5.69}, "sites": [["Y", "2d", "1/3", "2/3", 0.1453], ["Pd", "1a", 0, 0, 0], ["Ga", "6i", 0.177, 0.823, 0.6752]], "relaxed_in": "r²SCAN", "starting_structure": "a calculated one from the Alexandria database"}, "values": {"filled_shells": {"Y 4d": {"electrons_per_atom": 2.2, "centre_eV": -2.36, "lower_mark_eV": -6.8, "upper_mark_eV": -0.3}, "Pd 4d": {"electrons_per_atom": 9.2, "centre_eV": -3.58, "lower_mark_eV": -5.0, "upper_mark_eV": -1.8}, "Ga 4s": {"electrons_per_atom": 1.0, "centre_eV": -6.49, "lower_mark_eV": -9.9, "upper_mark_eV": -2.2}, "Ga 4p": {"electrons_per_atom": 2.1, "centre_eV": -3.41, "lower_mark_eV": -8.2, "upper_mark_eV": -0.6}}, "states_at_the_fermi_level_per_eV_per_atom": 0.38, "mean_states_per_eV_per_atom_in_ranges_from_the_fermi_level": {"−1.5 to 0 eV": 0.47, "−0.3 to 0 eV": 0.47, "0 to 0.3 eV": 0.39, "0 to 1.5 eV": 0.33}, "shares_at_the_fermi_level_percent": {"Ga 4p": 43, "Y 4d": 38, "Pd 4d": 9, "Ga 4s": 7, "the rest": 3}, "states_at_the_fermi_level_per_eV_per_atom_of_its_element": {"Y 4d": 0.64, "Pd 4d": 0.3, "Ga 4s": 0.042, "Ga 4p": 0.24}}, "ground_state": {"method": "r²SCAN", "program": "our DFT code", "energy_above_hull_meV_per_atom": 43, "magnetic_order": "none"}, "notes_on_the_results": {"notes": ["Within 1.5 eV of the Fermi level the density of states, per eV and atom and averaged over about 0.1 eV, is highest (0.56) at −0.50 eV. Within 1.5 eV of the Fermi level it is lowest (0.18) at +0.60 eV.", "The remaining notes are on the crystal's structure and ground state.", "Another structure of this formula, one built by analogy with a form of Sm₂PdGa₆, in space group Fm-3m, lies 20 meV per atom below the crystal."]}, "run_times": {"this_property": ["Our DFT code, r²SCAN single point with density of states (9 atoms, 294 k-points, 2,028-point k-mesh for the density of states): 21 s on 16 vCPUs (Intel Xeon)."]}}